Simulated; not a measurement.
{"formula": "Ba2RhPt4Sb3", "space_group": "P-4m2", "property": "electric field gradients and quadrupole couplings", "method": {"name": "r²SCAN", "program": "dft", "known_error": "These runs use the DFT code's usual PAW data, as the ground state did."}, "notes": ["The gradients are for atoms at rest. Vzz is the tensor's principal value of largest size. A coupling is the size of eQVzz/h, for the isotope's tabulated quadrupole moment Q (Stone, IAEA, INDC(NDS)-0833, 2021). A site's number counts its element's sites in the structure's order.", "Spin–orbit coupling is left out, which can move the gradients at and beside Pt and Sb. In our tests it moved some heavy elements' by next to nothing, and Bi's in Bi₂Se₃ by over half.", "The gradients are those of the magnetic state, whose order, uneven filling of the orbitals or slight distortion can give a site a gradient or an asymmetry that the structure's symmetry forbids. Where it makes a site's atoms differ, the largest is given. An NQR line leaves out the hyperfine field of that order, which would split it.", "The remaining notes are on the crystal's structure and ground state.", "The magnetic orders were compared without spin–orbit coupling, which is strong on Rh, and can change which is lowest.", "r²SCAN can give a metal moments that are too large, or that the real one lacks, and can choose the wrong order."], "caution": "Some of these results are doubtful; see the notes after them.", "values": {"sites": {"Ba": {"Vzz_1e21_V_per_m2": -1.52, "asymmetry": 0.52, "isotope": "137Ba", "quadrupole_coupling_size_MHz": 8.68, "highest_NQR_line_MHz": 4.53}, "Rh": {"Vzz_1e21_V_per_m2": 5.74, "asymmetry": 0.0}, "Pt1": {"Vzz_1e21_V_per_m2": 4.31, "asymmetry": 0.0, "Vzz_axis": "along c"}, "Pt2": {"Vzz_1e21_V_per_m2": 5.13, "asymmetry": 0.0, "Vzz_axis": "along c"}, "Pt3": {"Vzz_1e21_V_per_m2": 9.99, "asymmetry": 0.84, "Vzz_axis": "at right angles to c"}, "Sb1": {"Vzz_1e21_V_per_m2": -6.86, "asymmetry": 0.0, "isotope": "121Sb", "quadrupole_coupling_size_MHz": 90.0, "highest_NQR_line_MHz": 27.0}, "Sb2": {"Vzz_1e21_V_per_m2": 0.29, "asymmetry": 0.94, "isotope": "121Sb", "quadrupole_coupling_size_MHz": 3.78, "highest_NQR_line_MHz": 1.01}}}, "structure": {"cell": {"a": 4.703, "c": 10.55}, "sites": [["Ba", "2g", 0, 0.5, 0.2456], ["Rh", "1a", 0, 0, 0], ["Pt", "1c", 0.5, 0.5, 0.5], ["Pt", "1d", 0, 0, 0.5], ["Pt", "2g", 0, 0.5, 0.8817], ["Sb", "1b", 0.5, 0.5, 0], ["Sb", "2g", 0, 0.5, 0.6262]], "relaxed_in": "r²SCAN", "starting_structure": "a calculated one from the Alexandria database"}, "ground_state": {"method": "r²SCAN", "program": "dft", "energy_above_hull_meV_per_atom": 95, "magnetic_order": "ferromagnetic"}, "notes_on_the_results": {"notes": ["By Löwdin's projections in the DFT code, Pt1's d orbitals hold 9.13 electrons, and dxy + dx²−y² − (dxz + dyz)/2 − dz² is 0.00, with z along the axis of Vzz; Pt2's d orbitals hold 9.14 electrons, and dxy + dx²−y² − (dxz + dyz)/2 − dz² is +0.02, with z along the axis of Vzz; Pt3's d orbitals hold 9.04 electrons, and dxy + dx²−y² − (dxz + dyz)/2 − dz² is 0.00, with z along the axis of Vzz. These counts move charge from anions to cations, so they compare only between sites with like neighbours, and to about 0.03 electron. A positive imbalance makes Vzz more positive, but uneven p orbitals, which aren't counted, often outweigh it.", "The gradient at Pt1, Pt2 and Pt3 is what is left of large parts that cancel.", "At Ba, Rh, Sb1 and Sb2, a coarser mesh of k-points may change the gradient by up to a quarter, or by 0.04 × 10²¹ V/m² where it is small.", "We haven't compared a gradient at Pt1, Pt2 and Pt3 with measurement, so the known error doesn't cover it.", "Where the asymmetry is near 1, Vzz's sign and axis say little."]}, "run_times": {"this_property": ["r²SCAN single point with electric field gradients (10 atoms, 1,690 k-points, spin-polarised): 4.0 min on 16 vCPUs (Intel Xeon).", "r²SCAN single point with electric field gradients on a coarser k-mesh as a check (10 atoms, 784 k-points, spin-polarised): 6.9 min on 4 vCPUs (Intel Xeon).", "r²SCAN single point (10 atoms, 512 k-points, spin-polarised): 83 s on 16 vCPUs (Intel Xeon).", "Together these used 1.9 vCPU-hours."]}}